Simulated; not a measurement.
{"formula": "Na2MoBr6", "space_group": "R-3", "property": "magnetic ordering temperature, exchange couplings and magnons", "method": {"name": "r²SCAN+U+rVV10 (U = 2.7 eV on Mo) fit to collinear orders' energies, with a classical Monte Carlo", "program": "The DFT code and UppASD 6.0.2", "known_error": "On oxides and fluorides with a U it was mostly too low, and came within a quarter of the measured ordering temperature for 7 of 9 in our first test but only 1 of 11 in a second, where it gave 0.1 to 2 times the measured one, and it was far too high for a ferromagnetic iodide."}, "notes": ["The couplings are from the energies of collinear orders, with the relaxed crystal held. 10 runs were made, in cells of up to 36 atoms. The k-meshes have 16 to 36 points.", "The Curie–Weiss temperature is much rougher than an ordering temperature, and can have the wrong sign where couplings compete.", "A coupling's neighbours are the number of such pairs that an atom of its first site has, on average.", "With the same couplings, quantum spins S would have mean-field and Curie–Weiss temperatures (S + 1)/S times as large as these classical ones.", "With a U the couplings and magnons may still be too strong. Classical spins order too low, which can hide that in the temperature.", "The remaining notes are on the crystal's structure and ground state.", "r²SCAN+U+rVV10 can choose the wrong magnetic order, or give one to a crystal that really has none."], "caution": "The crystal's structure or ground state is in some doubt; see the notes after the results.", "structure": {"cell": {"a": 7.049, "c": 17.986}, "sites": [["Na", "6c", 0, 0, 0.3194], ["Mo", "3a", 0, 0, 0], ["Br", "18f", 0.0255, 0.3078, 0.0833]], "relaxed_in": "r²SCAN+U+rVV10 (U = 2.7 eV on Mo)", "starting_structure": "a calculated one, made by putting other elements into a structure from the Materials Project or the Crystallography Open Database and relaxing it with the learned potential PET-OMat"}, "values": {"curie_temperature_K": 18, "mean_field_temperature_K": 23, "curie_weiss_temperature_K": 23, "model_keeps_the_order": true, "magnon_bandwidth_meV": 9.2, "spin_wave_stiffness_meV_Å2": 48, "exchange_stiffness_pJ_per_m": 0.15, "mean_spins_with_what_they_induce_μB": {"Mo": 2.0}, "chief_couplings": [{"pair": "Mo–Mo", "distance_Å": 7.05, "neighbours": 6, "J_meV": 0.24}, {"pair": "Mo–Mo", "distance_Å": 7.25, "neighbours": 6, "J_meV": 0.77}]}, "ground_state": {"method": "r²SCAN+U+rVV10", "program": "dft", "energy_above_hull_meV_per_atom": 49, "magnetic_order": "ferromagnetic"}, "notes_on_the_results": {"notes": ["They are fitted to E = −Σ J e·e over pairs of unit vectors, so a positive J favours parallel spins. There are 2 couplings, out to 7.2 Å, which take in those of longer bonds. The fit misses the energies by 0.02 meV per spin, where those energies span 4.6 meV per spin.", "All of one atom's couplings add up to: Mo +6.01 meV.", "In the model this order is stable against every small turn, so no spiral, canting or other order lies lower.", "The magnons are from linear spin-wave theory without anisotropy. Their stiffness is the geometric mean of three principal values that run from 37 to 83 meV Å².", "The remaining notes are on the crystal's structure and ground state.", "Another structure of this formula, one from Alexandria in space group P2_1/c, lies 13 meV per atom below the crystal.", "The gap in r²SCAN+U+rVV10 may be too narrow, but a U on Mo or W can also open a gap in a crystal that is really a metal."]}, "run_times": {"this_property": ["r²SCAN+U+rVV10 single point, 10 runs (spin-polarised): from 5 s (18 atoms, 32 k-points) to 45 s (36 atoms, 16 k-points) on 16 vCPUs, summing to 3.6 min.", "UppASD, classical Heisenberg Monte Carlo temperature scan with the model's ground state and spin waves (1 spin and 6 couplings per cell, supercells of some thousands of spins): 14 s on 16 vCPUs (Intel Xeon).", "Together these used 61 vCPU-minutes."]}}